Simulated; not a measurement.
{"material": "amorphous In₂₀Ga₈S₆₆Se₆", "nominal_atomic_percent": {"Ga": 8.0, "In": 20.0, "S": 66.0, "Se": 6.0}, "how_its_cells_were_made": "A learned potential (a NEP) cooled 6 melts of about 100 atoms (starting temperature 1200 K) at 0.7 K/ps, under 0.3 GPa, and another, PET-MAD, annealed them. VASP, in r²SCAN+rVV10 without spin, then relaxed each glass's atoms and volume at 0 K. The melts were cooled under a load, which was chosen to bring six trial glasses near their measured densities. So fast a quench leaves more disorder than a real glass has, and the composition may really crystallise or unmix.", "cell": "Number 1 of 6. One cell's values scatter about the glass's.", "atoms_in_the_cell": {"Ga": 8, "In": 20, "S": 66, "Se": 6}, "structure": {"method": "A learned potential's quench, last relaxed in r²SCAN+rVV10 by our DFT code.", "cubic_cell_side_angstrom": 13.677, "positions_angstrom": {"Ga": [[0.08, 11.4, 0.18], [9.01, 11.19, 4.54], [10.49, 7.8, 4.19], [3.8, 9.94, 9.48], [3.8, 2.04, 12.41], [9.89, 2.36, 13.65], [6.98, 0.76, 12.38], [10.15, 9.04, 11.24]], "In": [[0.75, 12.08, 9.41], [6.87, 7.31, 10.7], [13.17, 1.3, 12.29], [1.07, 4.52, 12.42], [6.98, 10.98, 10.16], [11.45, 13.33, 2.1], [2.69, 10.18, 5.89], [1.5, 2.47, 9.2], [2.39, 9.56, 1.98], [10.28, 9.93, 1.16], [2.11, 13.26, 3.1], [9.85, 10.84, 8.07], [5.16, 12.1, 3.9], [4.9, 5.08, 7.55], [12.79, 9.61, 5.38], [9.76, 6.07, 12.5], [6.1, 10.27, 6.76], [7.03, 3.84, 11.49], [4.67, 0.7, 9.46], [10.1, 12.31, 11.29]], "S": [[10.82, 11.43, 5.89], [11.42, 0.61, 10.5], [13.39, 3.27, 10.67], [12.53, 5.06, 13.46], [8.55, 10.47, 12.14], [3.16, 12.7, 5.31], [4.09, 5.94, 12.57], [2.01, 2.59, 13.64], [12.91, 0.37, 5.25], [8.74, 3.12, 1.82], [3.91, 6.45, 0.89], [1.64, 4.26, 7.25], [5.03, 11.83, 8.68], [3.59, 4.96, 4.0], [4.02, 13.37, 11.8], [8.41, 8.86, 4.58], [8.98, 0.31, 13.24], [11.29, 1.06, 4.21], [12.45, 13.61, 8.86], [13.54, 5.31, 6.73], [11.84, 9.05, 2.94], [7.21, 8.78, 2.81], [4.47, 8.38, 1.13], [0.52, 10.87, 6.99], [12.42, 5.03, 3.04], [7.23, 6.0, 12.86], [2.61, 5.94, 7.97], [8.9, 4.95, 6.68], [9.09, 5.14, 1.86], [0.69, 1.83, 5.24], [4.6, 3.87, 2.52], [5.8, 12.53, 12.45], [8.45, 3.18, 5.72], [8.5, 8.22, 1.35], [12.96, 6.18, 1.46], [9.35, 7.2, 10.18], [11.46, 10.38, 9.94], [2.29, 0.29, 8.45], [11.98, 1.82, 0.72], [7.75, 2.02, 7.26], [5.35, 9.19, 11.08], [0.84, 9.34, 0.11], [10.39, 5.44, 3.51], [5.83, 2.51, 13.39], [6.15, 6.22, 5.75], [3.63, 11.78, 1.76], [2.31, 6.48, 11.7], [8.6, 12.68, 9.2], [7.02, 1.57, 10.27], [9.25, 11.96, 2.44], [5.0, 9.72, 4.6], [7.85, 9.28, 8.18], [6.52, 5.22, 9.41], [11.43, 7.66, 6.19], [11.14, 8.1, 13.04], [4.21, 2.89, 6.52], [4.65, 6.64, 4.4], [3.71, 3.02, 10.32], [11.51, 11.72, 13.55], [4.04, 8.77, 7.59], [7.23, 12.3, 5.45], [1.86, 10.17, 10.45], [5.03, 0.76, 2.59], [9.7, 3.64, 11.79], [13.65, 12.1, 2.42], [5.64, 2.42, 3.54]], "Se": [[10.41, 4.27, 8.17], [1.44, 8.6, 4.24], [12.11, 3.64, 6.67], [1.46, 2.11, 3.19], [5.67, 1.26, 6.83], [0.96, 12.92, 12.19]]}}, "density": {"method": "The volume that VASP's r²SCAN+rVV10 gave after the learned potential's quench.", "known_error": "It was about 4% under the measured density in 32 chalcogenide glasses and films.", "g_per_cm3": 3.53}, "thermal_conductivity": {"method": "Calculated by the harmonic theory of Allen and Feldman, in r²SCAN+rVV10 without spin, by our plane-wave PAW DFT code. That relaxed the cell's atoms again at its volume, to 0.003 eV/Å, and found its force constants by perturbation theory, at 420 eV and Γ. They were interpolated to 4×4×4 wavevectors. The long-ranged forces of the Born charges are left out in this cell, where the filled and empty levels at that k-point, which may be a defect's, lie within 0.5 eV, and the levels there are smeared by 0.05 eV. A mode's diffusivity sums its couplings to the others by the heat flux, and we gave that sum's delta function a Gaussian's standard deviation of 0.61 meV, which is four spacings of the lower half of the modes. The modes have Bose–Einstein statistics, and the structure is frozen at every temperature. Anharmonicity, the long free paths of sound waves, any electrons' heat and a film's interfaces are left out.", "known_error": "It usually reads low, and it failed its check on changes. For about 35 chalcogenide glasses and films at room temperature, it gave a median of about 0.75 of the measured value, and 0.6 to 1.15 for eight in ten. Most bulk selenides read about 0.7, as did Ge₂Sb₂Te₅, the best-measured film, while one laboratory's films and two Te-rich glasses mostly read high. It followed the changes among bulk Ge–Ga–Se glasses, but among like tellurides it did worse than assuming none. Other temperatures are unchecked, and many such glasses soften or crystallise below 600 K.", "at_300_k_w_per_m_k": 0.187, "along_x_y_and_z_at_300_k_w_per_m_k": [0.214, 0.184, 0.163], "by_temperature_w_per_m_k": {"100 K": 0.156, "150 K": 0.172, "200 K": 0.18, "250 K": 0.184, "300 K": 0.187, "400 K": 0.19, "500 K": 0.191, "600 K": 0.192}}, "run_times": ["r²SCAN+rVV10 relaxation, perturbation theory and Allen–Feldman sums in our DFT code (100 atoms): 1,906 s on 16 vCPUs (AMD EPYC)."]}